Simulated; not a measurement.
{"formula": "Nb4VSn2", "space_group": "R-3m", "property": "Mössbauer parameters", "of": {"nucleus": "119Sn"}, "method": {"name": "r²SCAN", "program": "dft", "known_error": "In our tests its isomer shifts missed 27 measured ones by 0.12 mm/s on average, and its splittings were typically a quarter off, and too large for tin(II)."}, "notes": ["The parameters are for atoms at rest. Velocities are for the γ ray of 23.87 keV. The splitting has the sign of eQVzz, for the excited level's tabulated quadrupole moment Q of −132 mb (Stone, IAEA, INDC(NDS)-0833, 2021).", "The hyperfine field rests on the calculated magnetic order, leaves out its orbital and dipolar parts, and isn't given as a value. At Sb in Pd₂MnSb it was 15% too large (Phys. Rev. C 13, OSTI 7362589).", "The isomer shift is against CaSnO₃ or SnO₂, from the density at the nucleus by a straight line that is fitted to the measured shifts of 27 sites. How well it ranks similar crystals hasn't been tested.", "Spin–orbit coupling is left out, which can move the gradients at and beside Sn. In our tests it moved some heavy elements' by next to nothing, and Bi's in Bi₂Se₃ by over half.", "The gradients are those of the magnetic state, whose order, uneven filling of the orbitals or slight distortion can give a site a gradient or an asymmetry that the structure's symmetry forbids.", "The remaining notes are on the crystal's structure and ground state.", "r²SCAN can give a metal moments that are too large, or that the real one lacks, and can choose the wrong order."], "values": {"sites": {"Sn": {"isomer_shift_mm_per_s": 1.53, "quadrupole_splitting_mm_per_s": -0.23, "Vzz_1e21_V_per_m2": 2.75, "asymmetry": 0, "Vzz_axis": "along c (towards a neighbouring Nb)", "contact_hyperfine_field_T": null}}}, "structure": {"cell": {"a": 4.733, "c": 20.046}, "sites": [["Nb", "6c", 0, 0, 0.1343], ["Nb", "6c", 0, 0, 0.4311], ["V", "3a", 0, 0, 0], ["Sn", "6c", 0, 0, 0.2787]], "relaxed_in": "r²SCAN", "starting_structure": "a calculated one from the Alexandria database"}, "ground_state": {"method": "r²SCAN", "program": "dft", "energy_above_hull_meV_per_atom": 96, "magnetic_order": "ferromagnetic"}, "notes_on_the_results": {"notes": ["At Sn the calculation gives a contact hyperfine field of −11.7 T, counted as positive along the crystal's net spin moment.", "By Löwdin's projections, Sn's valence shell holds 1.28 s and 3.00 p electrons, of which the p orbital along the axis of Vzz holds 0.97 electrons, and the two across it 1.02 each on average. These counts move charge from anions to cations, so they compare only between sites with like neighbours, and to about 0.03 electron. In our tests an imbalance of under 0.2 electron followed the gradient poorly. In a few test crystals an s electron was worth about +3.6 mm/s of shift, and a p electron −0.4."]}, "run_times": {"this_property": ["r²SCAN single point with electric field gradients, 2 runs (7 atoms, spin-polarised): 30 s (3,136 k-points) and 34 s (1,568 k-points) on 16 vCPUs.", "r²SCAN single point (7 atoms, 864 k-points, spin-polarised): 25 s on 16 vCPUs (Intel Xeon).", "Together these used 24 vCPU-minutes."]}}